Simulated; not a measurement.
{"formula": "TiSi", "space_group": "Pnma", "property": "the formation energy and the cohesive energy", "method": {"name": "the RPA on formation and cohesion, starting from the crystal as relaxed in r²SCAN", "program": "VASP 6.6.1", "as_run": ["VASP calculated the energy by the RPA, with exact exchange, on r²SCAN's orbitals, for the structure that r²SCAN relaxed, and moved no atom."], "by_quantity": ["formation energy: RPA; from hcp Ti", "cohesive energy: RPA"], "in_general": "Exact exchange plus correlation in the random-phase approximation (RPA), on r²SCAN's orbitals, for the relaxed crystal, its elements and most free atoms, without vibrations. It takes metals and magnets. In our tests it missed 41 measured formation enthalpies by 0.05 eV per atom on average, and r²SCAN by 0.07. Twelve light insulators' cohesive energies were 0.1 to 0.4 eV per atom below the measurements in Goldzak et al. (2022). VASP gives the exchange and correlation energies. In a second check, our DFT code repeats them for the crystal and most elements, but no free atom. Our own scripts combine and extrapolate runs with several cutoffs, k-meshes, boxes and frozen cores.", "caveats": ["The error is judged from the changes with the k-mesh and from tests against a second program. The cohesive energy's error also has an allowance for the free atoms, which is largest, and partly a guess, for an open d shell. Both errors leave out the RPA's own error.", "The RPA's orbitals, r²SCAN's and not PBEsol's, were chosen here partly because they matched measured energies and volumes slightly better, in tests that may have included this crystal."]}, "notes": ["VASP calculated the energy by the RPA, with exact exchange, on r²SCAN's orbitals, for the structure that r²SCAN relaxed, and moved no atom.", "The exact exchange has a correction for the frozen outer core of Si, from separate runs with and without those shells in the valence.", "The error is judged from the changes with the k-mesh and from tests against a second program. The cohesive energy's error also has an allowance for the free atoms, which is largest, and partly a guess, for an open d shell. Both errors leave out the RPA's own error. Between two forms of one formula the elements cancel, which usually leaves an error of 0.01 to 0.025 eV per atom. The calculations went as far as 48 k-points for TiSi, with reduced cutoffs on the finest mesh."], "values": {"formation_energy_by_the_RPA_in_eV_per_atom": "-0.69 (from hcp Ti)", "cohesive_energy_by_the_RPA_in_eV_per_atom": 5.22}, "structure": {"cell": {"a": 6.508, "b": 3.631, "c": 4.99}, "sites": [["Ti", "4c", 0.1759, 0.25, 0.1284], ["Si", "4c", 0.044, 0.25, 0.6448]], "relaxed_in": "r²SCAN", "starting_structure": "a calculated one from the Materials Project"}, "notes_on_the_results": {"notes": ["Formation energy by the RPA: −0.69 ± 0.03 eV per atom, from hcp Ti (space group P6_3/mmc) and Si (space group Fd-3m), whose energies were found beforehand. Solid Ti and Si are as r²SCAN+rVV10 relaxed them.", "r²SCAN itself gives a formation energy of −0.796 eV per atom, from ω-Ti (space group P6/mmm, lower in r²SCAN than its usual form). From the RPA's forms of the elements it would give about −0.80.", "Cohesive energy by the RPA: 5.22 ± 0.31 eV per atom, from free atoms, without zero-point motion. For comparison, it gives 4.6 ± 0.6 for hcp Ti and 4.46 for Si, in eV per atom.", "r²SCAN itself gives a cohesive energy of 5.47 eV per atom. On the same structure as the RPA, exact exchange alone gives 0.9 eV per atom."], "on_the_method": {"uncertainty_of_the_calculation": {"formation energy": "0.03 eV per atom", "cohesive energy": "0.31 eV per atom"}}}, "run_times": {"this_calculation": ["Choice of k-meshes: 1 s on 4 vCPUs (AMD EPYC).", "VASP, r²SCAN ground state (8 atoms, 2,592 k-points): 6.5 min on 16 vCPUs (AMD EPYC).", "VASP, RPA@r²SCAN total energy with its ground state (8 atoms, 8 k-points, 460 eV cutoff, all bands, 307 eV response cutoff): 15 min on 32 vCPUs (Intel Xeon).", "VASP, EXX@r²SCAN energy with its ground state, 2 runs (8 atoms, 16 k-points): 63 s to 1.8 min each on 16 vCPUs.", "VASP, RPA@r²SCAN total energy at reduced cutoffs with its ground state, 2 runs (8 atoms, 380 eV cutoff, bands to 220 eV, 150 eV response cutoff): 2.6 min (8 k-points) and 14 min (24 k-points) on 16 vCPUs (AMD EPYC).", "VASP, RPA@r²SCAN total energy at reduced cutoffs with its ground state (8 atoms, 48 k-points, 380 eV cutoff, bands to 220 eV, 150 eV response cutoff): 13 min on 32 vCPUs (AMD EPYC).", "Together these used 22 vCPU-hours."]}}